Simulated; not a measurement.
{"material": "amorphous SiO₂/largely crystalline HfO₂ with an oxide layer of 75% Eu and 25% Ga", "family": "dipole layers between amorphous silica and largely crystalline hafnia", "design": {"dopant": "Ga", "codopant": "Eu", "share": 75}, "added_cations_1e14_per_cm2": {"Eu": 5.44, "Ga": 1.81}, "method": "Learned potentials made this structure. NEP89 quenched the two films, and PET-MAD relaxed them, and then, with every mass set to 25 u, melted the middle of the stack at 5000 K, held it at 3200 K for 4.5 ps, cooled it to 1400 K in 9 ps and then to 100 K, and relaxed it. r²SCAN in VASP at 420 eV (PAW, Γ point, dipole correction) then relaxed it for up to 12 steps, towards 0.12 eV/Å. Atoms tagged 0 stayed where the potentials put them, and those tagged 2 moved as one body. A threshold shift is the vacuum step of a blank, which is the same stack with a layer of HfO₂, less this stack's. The learned potential is poor for open 4f shells, so it melted Y in place of Eu, and only the DFT relaxation tells the two apart. There Eu is trivalent, with its 4f electrons held in the core, so their levels are left out of the gap. Our DFT code has no PAW file of Eu, Gd or Yb with 4f in the core, so VASP calculated these cells. The undoped ones are our DFT code's.", "check_against_measurements": "This method missed its check: for six elements, differences between mean shifts were 0.32 V off, where 0.25 was allowed and predicting no change gives 0.44. That supports a large change's direction, and not its size. The other quantities are unchecked. No measured shift was compared for Eu. No measured shift was compared for Ga.", "limits": "There is no silicon channel, gate metal or fixed charge, and the layer was put at the interface by hand. The potentials have no explicit long-range electrostatics. PET-MAD's energies favour large dipoles more than r²SCAN's do, so it probably exaggerates differences between layers. The slab's free faces can set its gap. The melt's height is fixed by an assumed volume for each oxide, which the added thickness mostly repeats.", "note": "This is one small glass. Its step scatters from glass to glass by 0.6 to 1.2 V, depending on the layer, so only the mean of many is a prediction. A state's shares are of its weight inside VASP's PAW spheres, and another division would give other shares.", "zero_of_the_shifts": "The blank only adds HfO₂ to HfO₂, which should shift nothing, yet its vacuum step lies 0.26 ± 0.05 V from that of the stack with no layer, for an unknown cause. So the zero of these shifts is unsure by about that much, and those from the blank were mostly more negative than the measured ones.", "threshold_shift_of_all_cells_V": {"mean": -0.338, "standard_error": 0.074, "cells": 128, "mean_from_the_stack_with_no_layer": -0.073}, "r2SCAN": {"vacuum_step_hafnia_less_silica_eV": -1.353, "slab_gap_eV": 4.123, "highest_filled_state_shares": {"O": 0.92, "Si": 0.0, "Hf": 0.05, "Eu": 0.03, "Ga": 0.0}, "lowest_empty_state_shares": {"O": 0.24, "Si": 0.01, "Hf": 0.57, "Eu": 0.1, "Ga": 0.08}, "threshold_shift_V": 0.251, "largest_force_left_eV_per_angstrom": 0.154, "dopants": {"Eu": {"effective_coordination_number": 5.88, "oxygen_bond_angstrom": 2.321, "share_of_its_oxygens_on_Si": 0.52, "share_of_its_oxygens_on_Hf": 0.61}, "Ga": {"effective_coordination_number": 3.82, "oxygen_bond_angstrom": 1.856, "share_of_its_oxygens_on_Si": 0.71, "share_of_its_oxygens_on_Hf": 0.29}}, "Si_O_Si_bridges": 39, "oxygens_on_one_Si": 18, "O_O_bonds": 0}, "structure_from_the_learned_potentials": {"cell_angstrom": [10.5, 10.5, 29.0], "elements": "O Si O Si O O Si Si O Si O Si O O O O Si O O O O Si Si O O O Si O O O O O Si O O O O Si O O O O Si O O Si Si Si O O O Si O O Si O O O O O O Si Si O O O O O Si Si Si Si O O O O O Hf O Hf O Hf O O O O Hf O O O Hf O O O Hf Hf O O O O O Hf O O O Hf O O O O O Hf Hf Hf Hf Hf Hf O O Hf O O O O Hf Hf O Hf O O Hf O Hf O O O O Hf Hf Hf O O O O O O Eu Eu Ga O O O O Eu O Eu O O Ga O O Eu Eu O", "tags": "11000111100000111010100001100110101010001001010000001100100111111111110012121112111122121221121111122122122212211212212221221212222211112212121111111111111111111111", "positions_angstrom": [[5.092, 1.368, 10.964], [6.681, 1.237, 10.547], [5.775, 4.204, 5.482], [0.482, 7.724, 6.126], [7.397, 4.171, 7.492], [2.562, 3.727, 9.973], [4.336, 0.134, 11.683], [5.555, 4.91, 15.022], [9.158, 3.893, 16.629], [7.151, 4.893, 6.045], [1.87, 5.605, 8.361], [2.647, 4.184, 8.371], [4.549, 8.046, 6.383], [10.038, 4.964, 7.357], [6.989, 2.5, 9.576], [7.104, 5.28, 10.39], [6.295, 6.504, 9.81], [0.224, 9.252, 5.581], [7.363, 7.775, 9.801], [6.677, 8.81, 7.496], [5.459, 9.873, 12.584], [1.114, 0.074, 6.034], [10.056, 5.0, 5.726], [2.691, 8.866, 8.286], [0.391, 0.531, 7.402], [0.61, 1.067, 12.099], [1.968, 4.1, 11.453], [0.072, 7.45, 7.701], [1.223, 1.496, 5.252], [10.11, 6.082, 9.788], [10.444, 8.601, 13.812], [8.544, 4.627, 5.221], [2.554, 8.933, 9.886], [0.797, 4.043, 5.245], [9.48, 9.548, 11.528], [3.434, 2.932, 5.537], [6.918, 10.338, 9.719], [5.918, 7.465, 7.014], [4.088, 4.281, 7.636], [10.306, 6.548, 5.243], [3.95, 7.45, 13.149], [8.363, 1.619, 7.587], [0.286, 5.98, 8.382], [1.488, 1.284, 14.644], [2.669, 10.062, 6.087], [10.358, 4.944, 16.444], [9.507, 0.617, 8.209], [7.537, 9.067, 8.842], [5.611, 6.534, 8.307], [2.092, 7.518, 6.074], [8.942, 9.605, 8.314], [4.738, 3.371, 6.439], [7.5, 1.359, 11.942], [9.868, 1.031, 9.757], [7.131, 2.637, 7.977], [1.788, 3.089, 7.499], [6.733, 5.826, 14.441], [5.706, 2.26, 7.21], [6.842, 6.506, 6.077], [9.835, 6.264, 15.682], [3.849, 9.679, 10.487], [0.038, 0.111, 10.923], [3.619, 6.818, 11.701], [5.134, 6.836, 10.999], [2.302, 3.006, 12.695], [2.571, 7.494, 10.667], [3.134, 0.555, 12.671], [1.235, 9.753, 10.258], [9.143, 8.725, 12.889], [1.835, 1.441, 13.088], [1.808, 2.898, 5.861], [3.081, 8.616, 6.721], [2.079, 7.922, 19.816], [2.072, 8.995, 23.775], [8.964, 5.409, 20.126], [5.573, 8.993, 23.771], [3.984, 7.993, 17.601], [0.435, 6.859, 19.582], [9.128, 7.923, 19.748], [3.823, 2.596, 23.337], [1.805, 2.069, 18.424], [3.702, 1.248, 19.536], [7.551, 0.193, 18.015], [9.065, 8.81, 16.14], [3.826, 4.065, 21.946], [7.325, 4.064, 21.955], [5.523, 4.397, 18.369], [2.081, 6.552, 23.719], [5.583, 0.441, 19.933], [0.322, 4.068, 21.958], [7.322, 2.591, 23.341], [5.675, 5.456, 20.1], [5.709, 8.26, 15.357], [9.072, 6.551, 23.726], [3.766, 6.984, 19.574], [0.383, 1.095, 19.539], [1.262, 4.28, 16.026], [7.288, 5.615, 18.006], [9.156, 0.026, 20.062], [2.076, 3.744, 23.767], [7.327, 1.339, 21.755], [3.72, 7.842, 15.676], [3.831, 6.593, 21.76], [0.315, 1.342, 21.76], [2.014, 5.359, 20.053], [5.575, 5.182, 22.243], [0.32, 9.314, 21.961], [7.326, 6.592, 21.764], [7.0, 3.063, 18.876], [3.821, 9.313, 21.954], [9.071, 3.743, 23.775], [8.741, 4.148, 18.58], [2.097, 0.817, 16.561], [3.824, 7.844, 23.347], [0.491, 8.123, 15.684], [0.322, 7.847, 23.354], [9.073, 5.184, 22.25], [2.084, 0.22, 20.19], [5.574, 1.3, 23.707], [7.323, 7.844, 23.351], [3.822, 1.338, 21.755], [2.213, 9.378, 15.854], [7.325, 9.311, 21.956], [5.574, 6.549, 23.72], [9.168, 9.253, 18.112], [0.321, 2.596, 23.345], [0.246, 0.178, 17.73], [5.574, 10.427, 22.238], [0.325, 6.594, 21.769], [9.071, 8.995, 23.779], [2.071, 10.431, 22.244], [5.57, 3.741, 23.767], [7.288, 6.932, 19.678], [3.772, 0.322, 17.762], [3.902, 5.539, 18.104], [7.362, 8.125, 17.965], [2.071, 1.304, 23.711], [9.071, 10.431, 22.244], [7.528, 1.292, 19.619], [2.076, 5.184, 22.245], [4.294, 5.834, 15.47], [9.069, 1.3, 23.718], [0.286, 7.908, 17.791], [9.413, 2.501, 19.468], [8.462, 7.262, 12.562], [0.148, 5.232, 18.1], [5.598, 9.466, 18.022], [2.646, 4.779, 14.411], [6.832, 0.472, 13.389], [5.878, 3.919, 16.311], [5.524, 8.047, 19.786], [0.453, 4.449, 11.754], [2.96, 5.333, 12.044], [7.697, 7.121, 16.079], [6.133, 1.113, 14.911], [2.259, 4.169, 18.187], [7.838, 9.424, 13.617], [4.165, 3.093, 19.06], [4.994, 2.386, 15.332], [3.362, 2.432, 16.1], [1.98, 6.814, 15.194], [9.024, 5.464, 11.368], [6.184, 7.828, 13.156], [4.807, 3.823, 14.054]]}, "structure_after_r2SCAN": {"cell_angstrom": [10.5, 10.5, 29.0], "elements": "O Si O Si O O Si Si O Si O Si O O O O Si O O O O Si Si O O O Si O O O O O Si O O O O Si O O O O Si O O Si Si Si O O O Si O O Si O O O O O O Si Si O O O O O Si Si Si Si O O O O O Hf O Hf O Hf O O O O Hf O O O Hf O O O Hf Hf O O O O O Hf O O O Hf O O O O O Hf Hf Hf Hf Hf Hf O O Hf O O O O Hf Hf O Hf O O Hf O Hf O O O O Hf Hf Hf O O O O O O Eu Eu Ga O O O O Eu O Eu O O Ga O O Eu Eu O", "tags": "11000111100000111010100001100110101010001001010000001100100111111111110012121112111122121221121111122122122212211212212221221212222211112212121111111111111111111111", "positions_angstrom": [[5.2, 1.339, 10.981], [6.779, 1.256, 10.549], [5.775, 4.204, 5.482], [0.482, 7.724, 6.126], [7.397, 4.171, 7.492], [2.702, 3.681, 9.919], [4.554, 0.004, 11.615], [6.278, 4.608, 14.462], [9.604, 3.85, 16.118], [7.151, 4.893, 6.045], [1.87, 5.605, 8.361], [2.647, 4.184, 8.371], [4.549, 8.046, 6.383], [10.038, 4.964, 7.357], [7.033, 2.529, 9.58], [7.141, 5.288, 10.4], [6.307, 6.462, 9.772], [0.224, 9.252, 5.581], [7.289, 7.813, 9.856], [6.677, 8.81, 7.496], [5.744, 9.8, 12.487], [1.114, 0.074, 6.034], [10.056, 5.0, 5.726], [2.691, 8.866, 8.286], [0.391, 0.531, 7.402], [0.707, 1.092, 12.049], [2.112, 4.014, 11.384], [0.072, 7.45, 7.701], [1.223, 1.496, 5.252], [10.108, 5.978, 9.798], [11.013, 8.466, 13.364], [8.544, 4.627, 5.221], [2.692, 8.964, 9.879], [0.797, 4.043, 5.245], [9.718, 9.496, 11.284], [3.434, 2.932, 5.537], [6.976, 10.365, 9.705], [5.918, 7.465, 7.014], [4.088, 4.281, 7.636], [10.306, 6.548, 5.243], [4.13, 7.524, 13.023], [8.363, 1.619, 7.587], [0.286, 5.98, 8.382], [1.77, 1.176, 14.48], [2.669, 10.062, 6.087], [10.898, 4.782, 15.919], [9.507, 0.617, 8.209], [7.537, 9.067, 8.842], [5.611, 6.534, 8.307], [2.092, 7.518, 6.074], [8.942, 9.605, 8.314], [4.738, 3.371, 6.439], [7.671, 1.355, 11.902], [9.93, 1.092, 9.718], [7.131, 2.637, 7.977], [1.788, 3.089, 7.499], [7.475, 5.451, 13.818], [5.706, 2.26, 7.21], [6.842, 6.506, 6.077], [10.488, 6.104, 15.09], [4.116, 9.53, 10.404], [0.203, 0.178, 10.814], [3.646, 6.827, 11.655], [5.105, 6.734, 10.888], [2.611, 2.85, 12.489], [2.558, 7.547, 10.694], [3.27, 0.339, 12.525], [1.519, 9.991, 10.202], [9.587, 8.616, 12.641], [2.048, 1.327, 12.919], [1.808, 2.898, 5.861], [3.081, 8.616, 6.721], [2.754, 7.783, 19.294], [2.781, 8.901, 23.23], [9.675, 5.299, 19.614], [6.281, 8.898, 23.226], [4.617, 7.933, 17.152], [1.109, 6.728, 19.07], [9.808, 7.813, 19.251], [4.532, 2.501, 22.792], [2.473, 1.923, 17.972], [4.406, 1.131, 19.014], [8.333, 0.12, 17.47], [9.769, 8.67, 15.657], [4.534, 3.971, 21.401], [8.033, 3.969, 21.41], [6.187, 4.303, 17.904], [2.79, 6.458, 23.174], [6.293, 0.363, 19.354], [1.031, 3.974, 21.413], [8.03, 2.496, 22.796], [6.335, 5.386, 19.59], [6.298, 8.054, 14.955], [9.78, 6.457, 23.181], [4.479, 6.927, 19.018], [1.06, 0.991, 19.079], [1.703, 3.937, 15.56], [7.924, 5.521, 17.533], [9.846, -0.084, 19.556], [2.785, 3.649, 23.222], [8.035, 1.244, 21.21], [4.272, 7.595, 15.254], [4.539, 6.499, 21.216], [1.023, 1.248, 21.215], [2.651, 5.235, 19.53], [6.284, 5.088, 21.698], [1.029, 9.219, 21.416], [8.034, 6.497, 21.219], [7.654, 2.969, 18.426], [4.53, 9.219, 21.409], [9.779, 3.648, 23.23], [9.371, 4.05, 18.098], [2.646, 0.615, 16.187], [4.532, 7.75, 22.803], [1.132, 7.924, 15.222], [1.031, 7.752, 22.81], [9.781, 5.089, 21.706], [2.79, 0.104, 19.669], [6.282, 1.205, 23.162], [8.031, 7.749, 22.806], [4.53, 1.244, 21.21], [2.827, 9.181, 15.384], [8.033, 9.216, 21.412], [6.282, 6.455, 23.176], [9.851, 9.118, 17.624], [1.03, 2.501, 22.8], [0.954, 0.011, 17.289], [6.282, 10.333, 21.693], [1.033, 6.5, 21.224], [9.779, 8.9, 23.234], [2.78, 10.336, 21.699], [6.278, 3.647, 23.223], [7.944, 6.874, 19.155], [4.442, 0.29, 17.197], [4.597, 5.451, 17.541], [8.078, 8.023, 17.434], [2.779, 1.209, 23.167], [9.779, 10.336, 21.7], [8.225, 1.184, 19.079], [2.784, 5.09, 21.7], [5.077, 5.654, 14.792], [9.777, 1.206, 23.173], [0.944, 7.769, 17.289], [10.096, 2.382, 18.899], [8.878, 7.167, 12.405], [0.728, 5.128, 17.551], [6.319, 9.439, 17.214], [3.313, 4.362, 14.18], [7.209, 0.28, 13.307], [6.523, 3.751, 15.879], [6.231, 7.977, 19.216], [0.589, 4.214, 11.685], [3.042, 5.307, 11.978], [8.35, 6.942, 15.516], [6.543, 0.694, 14.96], [2.886, 4.05, 17.649], [8.277, 9.285, 13.413], [4.84, 2.978, 18.533], [5.567, 2.18, 15.114], [3.841, 2.441, 15.615], [2.615, 6.474, 15.108], [9.098, 5.163, 11.454], [6.562, 7.677, 12.727], [5.543, 3.415, 13.619]]}, "run_times": ["melt and quench of 2 cells with the learned potential PET-MAD, 64 runs (164 atoms): 2,820 to 4,438 s each on 4 vCPUs (AMD EPYC, Intel Xeon).", "r²SCAN relaxation in VASP, 128 runs (164 atoms): 998 to 4,667 s each on 16 vCPUs (AMD EPYC, Intel Xeon).", "HSE06 single point in VASP, 4 runs (164 atoms): 1,735 to 1,908 s each on 16 vCPUs (AMD EPYC, Intel Xeon)."]}